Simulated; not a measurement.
{"formula": "Nb3WMn8", "space_group": "P3m1", "property": "Bader charges", "method": {"name": "r²SCAN, with Bader's analysis of the density", "program": "our DFT code", "known_error": "In our tests on over 100 crystals, our DFT code's and VASP's mean charges of an element differed by 0.01 e in the median, and by about 0.3 e at most, in perchlorates, where our DFT code's match a calculation with all the electrons."}, "notes": ["Sites are numbered by element in the order of the structure's list, and are given only where an element's atoms differ by 0.05 e or more.", "A Bader charge is not an oxidation state: in a salt it's usually smaller, and in an alloy it also counts how the atoms share the space.", "Our own script averages the atoms' charges, and gives any maximum of the density on a bond between two like atoms of a non-metal or metalloid to those atoms.", "Electrons between the atoms, as in an electride, count as an atom's unless the density has a maximum there.", "The values leave out spin–orbit coupling.", "The remaining notes are on the crystal's structure and ground state.", "A non-collinear magnetic order, of which none was calculated, may be lower.", "r²SCAN can give a metal moments that are too large, or that the real one lacks, and can choose the wrong order."], "caution": "The crystal's structure or ground state is in some doubt; see the notes after the results.", "structure": {"cell": {"a": 4.987, "c": 8.001}, "sites": [["Nb", "1a", 0, 0, 0], ["Nb", "1a", 0, 0, 0.3666], ["Nb", "1b", "1/3", "2/3", 0.5094], ["W", "1b", "1/3", "2/3", 0.8677], ["Mn", "1c", "2/3", "1/3", 0.4357], ["Mn", "1c", "2/3", "1/3", 0.9355], ["Mn", "3d", 0.4942, 0.5058, 0.1842], ["Mn", "3d", 0.8387, 0.1613, 0.6878]], "relaxed_in": "r²SCAN", "starting_structure": "a calculated one from the Alexandria database"}, "values": {"mean_charges_e": {"Nb": 0.71, "W": -0.38, "Mn": -0.22}, "charges_of_unlike_sites_e": {"Nb1": 0.79, "Nb2": 0.64, "Nb3": 0.71, "Mn1": -0.36, "Mn2": -0.2, "Mn3": -0.23, "Mn4": -0.17}, "mean_basin_volumes_Å3": {"Nb": 15.7, "W": 19.6, "Mn": 13.2}}, "ground_state": {"method": "r²SCAN", "program": "our DFT code", "energy_above_hull_meV_per_atom": 31, "magnetic_order": "antiferromagnetic"}, "notes_on_the_results": {"notes": ["The remaining notes are on the crystal's structure and ground state.", "In its magnetic order, a distortion strains the crystal by up to 1.2% and shifts atoms by up to 0.08 Å, which is averaged out in the structure that is given."]}, "run_times": {"this_property": ["Our DFT code, r²SCAN single point with Bader charges (24 atoms, 240 k-points, spin-polarised): 2.6 min on 16 vCPUs (AMD EPYC)."]}}